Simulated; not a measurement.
{"formula": "La10S19", "space_group": "P4_2/n", "property": "Bader charges", "method": {"name": "r²SCAN, with Bader's analysis of the density", "program": "our DFT code", "known_error": "In our tests on over 100 crystals, our DFT code's and VASP's mean charges of an element differed by 0.01 e in the median, and by about 0.3 e at most, in perchlorates, where our DFT code's match a calculation with all the electrons."}, "notes": ["Sites are numbered by element in the order of the structure's list, and are given only where an element's atoms differ by 0.05 e or more.", "A Bader charge is not an oxidation state: in a salt it's usually smaller, and in an alloy it also counts how the atoms share the space.", "Our own script averages the atoms' charges, and gives any maximum of the density on a bond between two like atoms of a non-metal or metalloid to those atoms."], "structure": {"origin_choice": 2, "cell": {"a": 9.164, "c": 16.39}, "sites": [["La", "4e", 0.75, 0.25, 0.113], ["La", "8g", 0.041, 0.1519, 0.3769], ["La", "8g", 0.0562, 0.1465, 0.8986], ["S", "2a", 0.25, 0.25, 0.25], ["S", "4e", 0.75, 0.25, 0.4329], ["S", "8g", 0.0299, 0.6998, 0.2511], ["S", "8g", 0.0485, 0.1509, 0.0754], ["S", "8g", 0.0537, 0.148, 0.5619], ["S", "8g", 0.0822, 0.6098, 0.75]], "relaxed_in": "r²SCAN", "starting_structure": "a calculated one from the Materials Project"}, "values": {"mean_charges_e": {"La": 1.92, "S": -1.01}, "charges_of_unlike_sites_e": {"S1": -1.15, "S2": -1.28, "S3": -0.65, "S4": -1.28, "S5": -1.28, "S6": -0.67}, "mean_basin_volumes_Å3": {"La": 20.3, "S": 25.5}}, "ground_state": {"method": "r²SCAN", "program": "our DFT code", "energy_above_hull_meV_per_atom": 0, "magnetic_order": "none"}, "notes_on_the_results": {"notes": ["The remaining notes are on the crystal's structure and ground state.", "At its size, the gap in r²SCAN is typically 20 to 40% too narrow, by our tests, and can be under half the real one."]}, "run_times": {"this_property": ["Our DFT code, r²SCAN single point with Bader charges (58 atoms, 36 k-points): 48 s on 16 vCPUs (AMD EPYC)."]}}